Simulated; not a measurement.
{"formula": "Tl4BiBr7", "space_group": "C2/m", "property": "electric field gradients and quadrupole couplings", "method": {"name": "r²SCAN+rVV10", "program": "dft", "known_error": "In our tests on 74 crystals, 83 quadrupole couplings of various elements lay typically 10% from the measured ones, and within 25% four times in five, though small ones can be far off."}, "notes": ["The gradients are for atoms at rest. Vzz is the tensor's principal value of largest size. A coupling is the size of eQVzz/h, for the isotope's tabulated quadrupole moment Q (Stone, IAEA, INDC(NDS)-0833, 2021, and for Bi arXiv:2503.19488). A site's number counts its element's sites in the structure's order. The gradients are calculated with harder PAW data than usual, which can change the gradients at elements other than Bi by about a tenth.", "Spin–orbit coupling is left out, which can move the gradients at and beside Tl and Bi. In our tests it moved some heavy elements' by next to nothing, and Bi's in Bi₂Se₃ by over half.", "The remaining notes are on the crystal's structure and ground state.", "Without spin–orbit coupling, the gap in r²SCAN+rVV10 of a compound of Pb, Bi or Po can be far wider than the real one, as it is in PbTe and Bi₂Te₃.", "With spin–orbit coupling a gap in r²SCAN+rVV10 is usually too narrow, so it needn't be nearer the real one than the gap without."], "values": {"sites": {"Tl1": {"Vzz_1e21_V_per_m2": 12.7, "asymmetry": 0.08}, "Tl2": {"Vzz_1e21_V_per_m2": -21.2, "asymmetry": 0.33}, "Bi": {"Vzz_1e21_V_per_m2": 23.8, "asymmetry": 0.49, "Vzz_axis": "along b (towards a neighbouring Br)", "isotope": "209Bi", "quadrupole_coupling_size_MHz": 243, "highest_NQR_line_MHz": 39.7}, "Br1": {"Vzz_1e21_V_per_m2": 33.5, "asymmetry": 0.13, "isotope": "79Br", "quadrupole_coupling_size_MHz": 250, "highest_NQR_line_MHz": 125}, "Br2": {"Vzz_1e21_V_per_m2": 19.2, "asymmetry": 0.72, "isotope": "79Br", "quadrupole_coupling_size_MHz": 144, "highest_NQR_line_MHz": 77.7}, "Br3": {"Vzz_1e21_V_per_m2": 19.4, "asymmetry": 0.59, "isotope": "79Br", "quadrupole_coupling_size_MHz": 145, "highest_NQR_line_MHz": 76.6}, "Br4": {"Vzz_1e21_V_per_m2": 3.96, "asymmetry": 0.17, "isotope": "79Br", "quadrupole_coupling_size_MHz": 29.5, "highest_NQR_line_MHz": 14.8}}}, "structure": {"cell": {"a": 20.221, "b": 5.59, "c": 7.539, "beta": 104.26}, "sites": [["Tl", "4i", 0.3031, 0, 0.7745], ["Tl", "4i", 0.4195, 0, 0.3628], ["Bi", "2a", 0, 0, 0], ["Br", "2b", 0, 0.5, 0], ["Br", "4i", 0.078, 0, 0.3682], ["Br", "4i", 0.126, 0, 0.8913], ["Br", "4i", 0.2728, 0, 0.34]], "relaxed_in": "r²SCAN+rVV10", "starting_structure": "a calculated one from the Alexandria database"}, "ground_state": {"method": "r²SCAN+rVV10", "program": "dft", "energy_above_hull_meV_per_atom": 65, "magnetic_order": "none"}, "notes_on_the_results": {"notes": ["By Löwdin's projections, Bi's p orbital along the axis of Vzz holds 0.62 electrons, and the two across it 0.70 each on average. These counts move charge from anions to cations, so they compare only between sites with like neighbours, and to about 0.03 electron. In our tests an imbalance of under 0.2 electron followed the gradient poorly."]}, "run_times": {"this_property": ["r²SCAN+rVV10 single point with electric field gradients (12 atoms, 120 k-points, 800 eV cutoff): 49 s on 16 vCPUs (Intel Xeon).", "r²SCAN+rVV10 single point (12 atoms, 120 k-points): 20 s on 16 vCPUs (Intel Xeon).", "Together these used 18 vCPU-minutes."]}}